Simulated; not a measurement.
{"formula": "Li6Mn2O7", "space_group": "P-1", "property": "band gap", "method": {"name": "HSE06, without phonons or spin–orbit coupling", "program": "dft", "known_error": "In our tests on 44 magnetic insulators of 3d metals, HSE06 missed the measured gap, mostly an edge of absorption, by 0.7 eV on average, and was usually too wide."}, "notes": ["Whether the gap is direct is judged in the zone of the magnetic cell, which is twice as large as the crystal's primitive cell and folds its bands.", "Excitations within a partly filled d shell can absorb light far below this gap.", "The remaining notes are on the crystal's structure and ground state.", "r²SCAN+U can choose the wrong magnetic order, or give one to a crystal that really has none."], "values": {"band_gap_eV": 3.68, "gap_type": "indirect", "least_direct_gap_eV": 3.79, "sizes_of_the_largest_moments_within_atomic_spheres_μB": {"Mn": 2.56}}, "structure": {"cell": {"a": 4.908, "b": 4.94, "c": 5.685, "alpha": 88.2, "beta": 73.24, "gamma": 78.19}, "sites": [["Li", "2i", 0.265, 0.5797, 0.4396], ["Li", "2i", 0.2762, 0.1309, 0.1681], ["Li", "2i", 0.2967, 0.1409, 0.691], ["Mn", "2i", 0.2453, 0.6378, 0.931], ["O", "1a", 0, 0, 0], ["O", "2i", 0.0048, 0.505, 0.771], ["O", "2i", 0.4635, 0.7604, 0.6442], ["O", "2i", 0.4858, 0.717, 0.1192]], "relaxed_in": "r²SCAN+U (U = 1.7 eV on Mn)", "starting_structure": "a calculated one from the Open Quantum Materials Database"}, "ground_state": {"method": "r²SCAN+U", "program": "dft", "energy_above_hull_meV_per_atom": 31, "band_gap_eV": 2.44, "magnetic_order": "antiferromagnetic"}, "run_times": {"this_property": ["HSE06 single point with band energies (30 atoms, 32 k-points, bands at 3 k-points, spin-polarised): 59 s on 16 vCPUs (Intel Xeon)."]}}